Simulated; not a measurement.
{"formula": "PbTe", "space_group": "Fm-3m", "property": "band gap under pressure", "method": {"name": "r²SCAN+rVV10, from cells of slightly less and more volume with the shape and atoms relaxed, at 0 K", "program": "dft", "known_error": "In our tests of r²SCAN on nine mostly stiff crystals without moments, the gap's dE/d ln V was on average 1.0 eV from the measured one and its dE/dP 7 meV per GPa, though a soft crystal's error per GPa can be many times that."}, "notes": ["The remaining notes are on the crystal's structure and ground state.", "The ground state's two gaps alone don't show whether spin–orbit coupling has inverted the bands.", "Without spin–orbit coupling, the gap in r²SCAN+rVV10 of a compound of Pb, Bi or Po can be far wider than the real one, as it is in PbTe and Bi₂Te₃.", "With spin–orbit coupling a gap in r²SCAN+rVV10 is usually too narrow, unless the bands are inverted, so it needn't be nearer the real one than the gap without."], "caution": "Some of these results are doubtful; see the notes after them.", "values": {"gap_slope_with_pressure_meV_per_GPa": -48.5, "gap_slope_with_log_volume_eV": 2.17, "least_direct_gap_slope_with_log_volume_eV": 2.17, "hydrostatic_bulk_modulus_GPa": 44.8}, "measured": ["The measured bulk modulus is 39.8 GPa, at 300 K (quoted by Zhang et al., Physical Review B, 2009).", "Crystals usually soften as they warm, so a modulus that is measured at room temperature tends to lie below the true one at 0 K.", "Measured: bulk modulus 38.9 GPa (6-coordinated).", "Measured: bulk modulus 38.9 GPa (NaCl-type, 298 K, X-ray diffraction).", "Measured: bulk modulus 39.76 GPa (NaCl-type, 298 K, adiabatic).", "Measured: pressure slope of the gap -74 meV/GPa (295 K, direct gap, optical absorption edge).", "Measured: pressure slope of the gap -70 meV/GPa."], "structure": {"cell": {"a": 6.492}, "sites": [["Pb", "4a", 0, 0, 0], ["Te", "4b", 0.5, 0.5, 0.5]], "relaxed_in": "r²SCAN+rVV10", "starting_structure": "a measured one from the Crystallography Open Database"}, "ground_state": {"method": "r²SCAN+rVV10", "program": "dft", "energy_above_hull_meV_per_atom": 0, "band_gap_eV": 1.02, "band_gap_with_spin_orbit_eV": 0.09, "magnetic_order": "none"}, "notes_on_the_results": {"notes": ["With 2% less and more volume (steps of 0.02 in ln V), and the shape and atoms relaxed, the pressure changes by +0.94 and −0.86 GPa, which is a bulk modulus of 44.8 GPa.", "The r²SCAN+rVV10 gap changes by −45 meV when squeezed and by +42 meV when stretched, so dE/d ln V is 2.17 eV and dE/dP is −48.5 meV per GPa.", "The gap stays direct, so the least direct gap has nearly the same slope.", "Spin–orbit coupling more than halves the gap in r²SCAN+rVV10, so these values, which leave it out, may be far off."]}, "run_times": {"this_property": ["r²SCAN+rVV10 relaxation in a fixed cell, 3 runs (2 atoms, 8×8×8 k-mesh, 1 step): 7 to 15 s each on 4 vCPUs, summing to 30 s.", "r²SCAN+rVV10 single point with band energies, 3 runs (2 atoms, bands at 32 k-points): from 2 s to 3 s (both of those: 5×5×5 k-mesh) on 4 vCPUs (AMD EPYC), summing to 8 s.", "Together these used 2.5 vCPU-minutes."]}}